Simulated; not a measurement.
{"formula": "LiOsO3", "space_group": "R-3c", "property": "refractive index and optical absorption", "method": {"name": "r²SCAN by independent particles, moved to HSE06's gap, without excitons, local fields, phonons or spin–orbit coupling", "program": "dft", "known_error": "We have no test on magnets, and in our tests on 54 other crystals with direct gaps over 1.2 eV, it missed the refractive index measured below the gap by 3% on average."}, "notes": ["Spin–orbit coupling, which is left out, may change the gap and this spectrum.", "The onsets share the error of HSE06's gap. In our one test on a magnet of a 4d or 5d metal HSE06's gap was about 2 eV wider than the measured one, and in 44 magnetic insulators of 3d metals it missed by 0.7 eV on average.", "Coordinates of k are in the reciprocal axes of the conventional cell.", "The remaining notes are on the crystal's structure and ground state.", "A real form can lie above another if it is made at high pressure or temperature. DFT can also misrank two forms, as r²SCAN puts rutile above anatase, and hcp Co above bcc.", "With spin–orbit coupling a gap in r²SCAN is usually too narrow, so it needn't be nearer the real one than the gap without.", "The magnetic orders were compared without spin–orbit coupling, which is strong on Os, and can change which is lowest.", "r²SCAN can choose the wrong magnetic order, or give one to a crystal that really has none."], "caution": "Some of these results are doubtful; see the notes after them.", "values": {"refractive_index_at_long_wavelengths": 3.4, "electronic_permittivity": 11.5, "refractive_index_at_589_nm": 5.99, "refractive_index_at_589_nm_by_polarisation": {"across c": 5.73, "along c": 6.47}, "birefringence_at_long_wavelengths": 0.163, "birefringence_at_589_nm": 0.748, "abbe_number": null, "onset_of_direct_absorption_at_1_per_μm_eV": 2.0, "onset_above_band_gap_eV": 0.35, "onset_of_direct_absorption_at_10_per_μm_eV": 2.02, "direct_absorption_at_589_nm_per_μm": 33, "efficiency_of_an_ideal_solar_cell_0.5_μm_thick_by_direct_absorption_percent": 18.0}, "structure": {"cell": {"a": 5.1, "c": 13.145}, "sites": [["Li", "6a", 0, 0, 0.25], ["Os", "6b", 0, 0, 0], ["O", "18e", 0.3744, 0, 0.25]], "relaxed_in": "r²SCAN", "starting_structure": "a calculated one from the Materials Project"}, "ground_state": {"method": "r²SCAN", "program": "dft", "energy_above_hull_meV_per_atom": 7, "magnetic_order": "antiferromagnetic"}, "notes_on_the_results": {"notes": ["Every transition is moved up by 1.13 eV, which makes the least direct gap 2.00 eV, as in HSE06. The band gap in HSE06 is 1.66 eV, and without phonons nothing is absorbed between the two.", "The transition across r²SCAN's least direct gap, at a point near k = (0.16, 0.17, 0.61), is weak: its Kane energy 2|p|²/m is 0.44 eV, as a mean over polarisations (0.43 across c and 0.45 along c). No transition at that point up to 3.0 eV higher has a mean Kane energy of 1 eV. But absorption is strong just above that gap, so the transition across the least direct gap doesn't describe the edge.", "Up to 9 eV, the mean ε₂, smoothed, has peaks of 28 at 2.4 eV, 9.8 at 5.1 eV and 4.1 at 7.5 eV.", "Light of 589 nm lies above the direct gap, so the index there is the real part of a complex one, which we haven't tested and which can change fast with the wavelength. The mean index doesn't rise from 656 nm to 486, where it is 4.81 and 4.14, so it has no Abbe number.", "Sunlight (AM1.5G) offers 23.8 mA/cm² above the band gap of 1.66 eV, of which a film 500 nm thick on a mirror, with no reflection at its front, absorbs 14.5 by direct transitions. With only the radiative loss of a perfect absorber with that gap, a film's efficiency would be 18.0%. With so indirect a gap a real film also absorbs with a phonon's help, as silicon does, and could be far more efficient. That is as uncertain as the absorption near the edge.", "The shift exceeds the gap that it corrects, so the strength of the absorption near the edge is uncertain. Where that absorption is strong, the index is uncertain too, even at long wavelengths. In a magnet one shift for all transitions is crude, and those within an ion's own shell, which colour many such crystals, are missing. If p, d or f levels of Os form a band edge, spin–orbit coupling mixes them, which can brighten a weak or forbidden transition, though not one that parity forbids.", "HSE06 can hold up moments and open a false gap in a compound of a 4d or 5d metal that is really a metal, as many ruthenates and molybdates are.", "The remaining notes are on the crystal's structure and ground state.", "The crystal lies 7 meV per atom above another structure of this formula, one from the Materials Project in space group R3c.", "Without a U, the gap in r²SCAN of a compound with moments on an open d shell can be several times too narrow."]}, "run_times": {"this_property": ["HSE06 single point with band energies (10 atoms, 4×4×4 k-mesh, bands at 7 k-points, spin-polarised): 21 s on 16 vCPUs (AMD EPYC).", "r²SCAN single point with independent-particle optics (10 atoms, 432 k-points, 35 empty bands, spin-polarised): 6.4 min on 4 vCPUs (AMD EPYC).", "r²SCAN single point with independent-particle optics (10 atoms, 432 k-points, 1 k-point for the optics, 23 empty bands, spin-polarised): 14 s on 16 vCPUs (AMD EPYC).", "Together these used 35 vCPU-minutes."]}}